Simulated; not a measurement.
{"formula": "Zr3Ni4Sb2As2", "space_group": "I-42m", "property": "effective masses", "method": {"name": "r²SCAN without spin–orbit coupling or phonons, as the bare bands' conductivity masses, averaged over each edge's carriers at 300 K", "program": "The DFT code and BoltzTraP2 26.3.1", "known_error": "We have no test on the edges of a gap that may lie between d levels, whose masses depend strongly on the functional."}, "notes": ["A carrier's mass is the harmonic mean over directions.", "The distance to the next band is the least at one k-point, among the states within 0.1 eV of the edge.", "Spin–orbit coupling on its heavy atoms can change the masses markedly.", "Coordinates of k are in the reciprocal axes of the conventional cell."], "caution": "The crystal's structure or ground state is in some doubt; see the notes after the results.", "structure": {"cell": {"a": 5.995, "c": 11.486}, "sites": [["Zr", "2a", 0, 0, 0], ["Zr", "4d", 0, 0.5, 0.25], ["Ni", "8i", 0.2433, 0.2433, 0.1225], ["Sb", "4e", 0, 0, 0.2653], ["As", "4c", 0, 0.5, 0]], "relaxed_in": "r²SCAN", "starting_structure": "a calculated one from the Open Quantum Materials Database"}, "values": {"electron_mass_mₑ": 0.55, "electron_masses_by_direction_mₑ": {"in the ab plane": 0.43, "along c": 1.2}, "electron_density_of_states_mass_mₑ": 0.6, "effective_density_of_conduction_states_at_300_K_per_cm3": 1.2e+19, "conduction_bottom_at": "zone-boundary point k = (0, 0, 1)", "distance_to_the_next_conduction_band_eV": 0.06, "hole_mass_mₑ": 1.1, "hole_masses_by_direction_mₑ": {"in the ab plane": 1.1, "along c": 1.2}, "hole_density_of_states_mass_mₑ": 2.0, "effective_density_of_valence_states_at_300_K_per_cm3": 7.2e+19, "valence_top_at": "Γ", "distance_to_the_next_valence_band_eV": 0.0}, "ground_state": {"method": "r²SCAN", "program": "dft", "energy_above_hull_meV_per_atom": 70, "magnetic_order": "none"}, "notes_on_the_results": {"notes": ["The remaining notes are on the crystal's structure and ground state.", "Without spin–orbit coupling, a narrow gap in r²SCAN of a compound of Sb, Te, Hg or Tl can be too wide as well as too narrow."]}, "run_times": {"this_property": ["r²SCAN single point with band energies (11 atoms, 147 k-points, bands at 30 k-points): 19 s on 4 vCPUs (AMD EPYC).", "r²SCAN single point with band energies, 5 runs (11 atoms, 147 k-points): from 19 s (bands at 166 k-points) to 38 s (bands at 320 k-points) on 16 vCPUs (AMD EPYC), summing to 2.2 min.", "BoltzTraP2, band interpolation and Boltzmann transport (11 atoms, 7 bands, 628 irreducible k-points): 15 s on 4 vCPUs (AMD EPYC).", "Together these used 38 vCPU-minutes."]}}